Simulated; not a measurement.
{"formula": "AlPO4", "space_group": "Ima2", "property": "refractive index and optical absorption", "method": {"name": "r²SCAN by independent particles, moved to HSE06's gap, without excitons, local fields, phonons or spin–orbit coupling", "program": "dft", "known_error": "In our tests on 54 crystals with direct gaps over 1.2 eV, it missed the refractive index measured below the gap by 3% on average, while Abbe numbers were about a quarter too high, and absorption near the edge was often only half the measured."}, "notes": ["The onsets share the error of HSE06's gap. In our tests on 19 crystals other than halides to which it gave over 6 eV, HSE06 missed the measured gap, mostly an edge of absorption, by 0.65 eV on average, and was usually too narrow.", "The remaining notes are on the crystal's structure and ground state.", "The gap in r²SCAN is typically 20 to 30% too narrow, by our tests."], "caution": "The crystal's structure or ground state is in some doubt; see the notes after the results.", "structure": {"cell": {"a": 18.91, "b": 13.599, "c": 8.428}, "sites": [["Al", "4b", 0.25, 0.1408, 0], ["Al", "8c", 0.0402, 0.6393, 0.5036], ["Al", "8c", 0.0992, 0.0564, 0.5041], ["P", "4b", 0.25, 0.1317, 0.384], ["P", "8c", 0.0391, 0.6428, 0.8771], ["P", "8c", 0.1013, 0.0571, 0.8767], ["O", "4b", 0.25, 0.1329, 0.2041], ["O", "4b", 0.25, 0.2364, 0.4474], ["O", "8c", 0.0604, 0.6294, 0.7038], ["O", "8c", 0.0411, 0.1295, 0.3943], ["O", "8c", 0.0499, 0.1149, 0.9814], ["O", "8c", 0.0606, 0.7449, 0.9325], ["O", "8c", 0.0778, 0.5669, 0.9785], ["O", "8c", 0.0893, 0.5534, 0.3973], ["O", "8c", 0.0888, 0.0854, 0.7035], ["O", "8c", 0.1766, 0.0818, 0.9234], ["O", "8c", 0.1849, 0.0773, 0.4433]], "relaxed_in": "r²SCAN", "starting_structure": "a calculated one from the Materials Project"}, "values": {"refractive_index_at_long_wavelengths": 1.39, "electronic_permittivity": 1.92, "refractive_index_at_589_nm": 1.39, "birefringence_at_long_wavelengths": 0.001, "birefringence_at_589_nm": 0.001, "abbe_number": 86, "onset_of_direct_absorption_at_1_per_μm_eV": 8.96, "onset_above_band_gap_eV": 1.54, "onset_of_direct_absorption_at_10_per_μm_eV": 9.55, "direct_absorption_at_589_nm_per_μm": 0, "efficiency_of_an_ideal_solar_cell_0.5_μm_thick_by_direct_absorption_percent": 0.0}, "measured": ["Measured on AlPO4 (P3221): electronic permittivity 2.35 (along c, optical value quoted from Weber's handbook).", "Measured on AlPO4 (P3221): electronic permittivity 2.32 (in the basal plane, optical value quoted from Weber's handbook).", "Measured on AlPO4 (berlinite, P3121): refractive index 1.524 (at 589 nm).", "Measured on AlPO4 (berlinite, hexagonal, P3121): refractive index 1.529 (at 589 nm)."], "ground_state": {"method": "r²SCAN", "program": "dft", "energy_above_hull_meV_per_atom": 19, "magnetic_order": "none"}, "notes_on_the_results": {"notes": ["Every transition is moved up by 1.06 eV, which makes the least direct gap 7.41 eV, as in HSE06. That is also its band gap.", "The transition across r²SCAN's least direct gap, at Γ, is forbidden or nearly so: its Kane energy 2|p|²/m is under 0.01 eV. The first transition at that point whose mean Kane energy is 1 eV or more lies 1.92 eV higher.", "Direct absorption that is under 1 per μm, but can still matter in a thick piece, begins at the least direct gap of 7.41 eV.", "Some polarisation reaches 1 per μm at 8.78 eV, and at 9.03 eV all of them do, a spread of 0.25 eV. By axis, it is first reached at 9.03 eV along a, 8.78 eV along b and 8.96 eV along c.", "Up to 14 eV, the mean ε₂, smoothed by 0.1 eV, has a peak of 2.2 at 11.7 eV.", "The remaining notes are on the crystal's structure and ground state.", "The crystal's relaxation moved far from the starting structure.", "The crystal lies 19 meV per atom above another structure of this formula, a measured one (COD 9010367) in space group P3_121."]}, "run_times": {"this_property": ["HSE06 single point with band energies (60 atoms, 9 k-points, bands at 5 k-points): 1.9 min on 32 vCPUs (Intel Xeon).", "r²SCAN single point with independent-particle optics (60 atoms, 24 k-points, 12-point k-mesh for the optics, 389 bands, k·p interpolation between the k-points): 2.5 min on 16 vCPUs (Intel Xeon).", "r²SCAN single point with independent-particle optics (60 atoms, 24 k-points, 1 k-point for the optics, 140 empty bands): 52 s on 16 vCPUs (Intel Xeon).", "Together these used 1.9 vCPU-hours."]}}